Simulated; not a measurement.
{"formula": "BaIr4Sn6", "space_group": "I-42m", "property": "Mössbauer parameters", "of": {"nucleus": "193Ir"}, "method": {"name": "r²SCAN", "program": "dft", "known_error": "These runs use's own PAW data, which differ from the ground state's."}, "notes": ["Spin–orbit coupling is left out, which can move the gradients at and beside Ir and Sn. In our tests it moved some heavy elements' by next to nothing, and Bi's in Bi₂Se₃ by over half."], "values": {"sites": {"Ir": {"isomer_shift_mm_per_s": -0.81, "quadrupole_splitting_mm_per_s": 1.42, "Vzz_1e21_V_per_m2": 9.01, "asymmetry": 0.39, "Vzz_axis": "at right angles to c"}}}, "structure": {"cell": {"a": 7.116, "c": 9.68}, "sites": [["Ba", "2a", 0, 0, 0], ["Ir", "8i", 0.1756, 0.1756, 0.4165], ["Sn", "4c", 0, 0.5, 0], ["Sn", "8i", 0.1729, 0.1729, 0.6976]], "relaxed_in": "r²SCAN", "starting_structure": "a calculated one from the Open Quantum Materials Database"}, "ground_state": {"method": "r²SCAN", "program": "dft", "energy_above_hull_meV_per_atom": 0, "magnetic_order": "none"}, "notes_on_the_results": {"notes": ["The parameters are for atoms at rest. Velocities are for the γ ray of 73 keV. The splitting has the sign of eQVzz, for the ground level's tabulated quadrupole moment Q of +751 mb (Stone, IAEA, INDC(NDS)-0833, 2021).", "By Löwdin's projections in the DFT code, Ir's d orbitals hold 8.20 electrons, and dxy + dx²−y² − (dxz + dyz)/2 − dz² is +0.09, with z along the axis of Vzz. These counts move charge from anions to cations, so they compare only between sites with like neighbours, and to about 0.03 electron. A positive imbalance makes Vzz more positive, but uneven p orbitals, which aren't counted, often outweigh it.", "The isomer shift is against Ir metal, from the density at the nucleus by a straight line that is fitted to the measured shifts of 7 sites. So few sites make the known error itself unsure, and five of them are complex ions, which we calculated in salts of our own choice."]}, "run_times": {"this_property": ["r²SCAN single point with electric field gradients (11 atoms, 9×9×9 k-mesh): 90 s on 4 vCPUs (Intel Xeon).", "r²SCAN single point with electric field gradients on a coarser k-mesh as a check (11 atoms, 7×7×7 k-mesh): 36 s on 4 vCPUs (Intel Xeon).", "r²SCAN single point (11 atoms, 7×7×7 k-mesh): 43 s on 4 vCPUs (AMD EPYC).", "Together these used 11 vCPU-minutes."]}}